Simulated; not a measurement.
{"film": "amorphous In–Ga–Zn oxide (In:Ga:Zn = 3:1:2)", "defect": "one added H", "method": "Plane-wave PAW DFT in VASP 6.6.1, with the potentials In_d, Ga_d_GW, Zn, O and H, at 450 eV, in a periodic amorphous cell of about 72 metal atoms, made self-consistent at the one k-point (¼, ¼, ¼). Each run begins with a rough one in PBEsol, which in a charged cell gives a BRMIX warning, as it starts from neutral atoms. Every run is a single point at a structure that r²SCAN relaxed in our DFT code, in a cell that a learned potential had quenched. A defect's structure is a minimum from a search about one site. It needn't be the lowest there, nor its charge the stable one. The cell has one defect for about 100 O, and a uniform background cancels any charge. Its O are matched to the perfect film's by the least movement, which also names any vacant site, and a distance from the defect is from the nearest of that site and its H. r²SCAN and LAK are meta-GGAs, and HSE06 is a screened hybrid. A quadrupole coupling, as NMR sees it, is C_Q = eQV_zz/h, where V_zz is the largest principal value in size of the electric field gradient at the nucleus, with the atoms at rest and no spin. η is that tensor's asymmetry, from 0 to 1, and near 1 the sign of C_Q means little. Q is 2.85783 for ²H, −25.58 for ¹⁷O, 772 for ¹¹⁵In, 107 for ⁷¹Ga and 122 for ⁶⁷Zn, in mb (Pyykkö, Mol. Phys. 116, 1328, 2018), the last good to 8%. The cores are frozen, so their polarisation is left out. The atoms described are any H, any hydroxyl's O, the nearest metal to any H on metal and, where electrons are trapped, the nearby metal or pair of metals whose spheres gain most s electrons in r²SCAN. Beside an H, those must also match the metals that hold the electrons in our DFT code. If that leaves no O or no metal, the most changed one is added, which is that within 4 Å whose 1s level the defect moves most, up or down. In, Ga and Zn count as bonded to O within 2.65, 2.35 and 2.5 Å, and to H within 2.45, 2.2 and 2.25, and H to O within 1.3.", "film's_making": "The film is modelled by 7 cubic, periodic and stoichiometric cells of 168 atoms, with no surface and no hydrogen of their own. A learned potential cooled each from a melt, at 10 K/ps from 1,900 to 700 K, at no pressure. 1 more of this film's cells was dropped for beginning to crystallise. r²SCAN relaxed the cells to zero pressure, though a cube keeps a shear stress of about 1 GPa, and aged them: it put a vacancy (neutral, and +2) or a proton at each O, or a hydride beside each metal atom, relaxed, undid that and relaxed again, and kept any form that was over 0.04 eV lower with no O–O or metal–metal bond. A wider search can still find lower ones. A sputtered or ALD film isn't made so, and its structure may differ.", "known_errors": "Against PySCF's r²SCAN with all electrons in 11 small molecules, the gradients at In, Ga and Zn were on average 10 to 12% too small with the usual potentials, and 2 to 4% with semicore ones, which free the next s and p shells. With either they were about 4% too small at O, and 3% too large at H. In four cells of amorphous InGaZnO₄, semicore potentials raised In's by 10%, Ga's by 9% and Zn's by 4%. No value here is corrected for that. In five defects' cells with the usual potentials, a cutoff of 600 eV or four k-points moved an element's in r²SCAN by under 1% on average. No larger cell was tried, and no second code has repeated a film.", "lab_check": "Against seven measured couplings of Zn, Ga and O in crystalline oxides and hydroxides, r²SCAN's median miss was 20%, which misses our bar of 15%, LAK's 20% and HSE06's 18%. r²SCAN's were 20 to 26% too small at three Ga, 43% at the one Zn, and up to 17% too large at three O. With semicore potentials, which we tried afterwards, its median miss was 18%. We found none at In or H, or in a film.", "series": "Quadrupole couplings: added H atoms in amorphous In–Ga–Zn oxide (In:Ga:Zn = 3:1:2)", "cell": {"name": "cell 3, site 78", "atoms_with_no_defect": "In36 Ga12 Zn24 O96", "side_Å": 13.04, "film's_density_g/cm³": 6.19}, "charge": "−1", "hydrogen_is": "H on metal", "atoms_within_4_Å_of_the_defect_or_described_below,_by_their_numbers_in_this_cell,_xyz_in_Å": "H 168: 0.00 0.00 0.00; Zn 53: -1.52 0.77 0.15; Ga 41: 0.77 0.84 -1.34; O 110: 0.11 -0.57 -2.48; O 90: 2.02 0.04 1.65; O 122: -1.50 -0.09 2.15; In 13: 0.39 -0.95 2.42; O 78: -0.93 1.95 -1.51; O 104: 1.28 2.34 -0.16; O 89: 0.41 -2.57 0.81; O 105: 2.47 -0.32 -1.32; O 88: -2.90 -0.14 -0.93; O 99: -1.35 2.57 1.05; Ga 47: 2.27 1.81 1.34; Zn 54: 1.35 -1.88 -2.23; In 7: -1.92 -0.99 -2.58; In 9: 3.09 -1.31 0.54; Ga 46: -0.35 3.49 -0.36; In 6: -1.27 -3.43 -0.01; O 154: -1.36 -2.93 -1.95; O 131: 1.51 1.63 -3.06; Zn 67: -1.61 1.81 2.92", "about_this_form": ["This form came from a search for H on metal, which usually isn't the lowest at this charge: in r²SCAN a hydroxyl beside a metal–metal bond is often lower."], "nuclei": [{"nucleus": "²H of atom 168", "is": "an H on metal", "neighbours_(and_how_many_O_each_metal_has)": "Zn at 1.71 Å (4 O), Ga at 1.76 Å (5 O); nearest O at 2.55 and 2.60 Å", "C_Q_MHz": {"r²SCAN": -0.04, "LAK": -0.041, "HSE06": -0.042}, "η": {"r²SCAN": 0.79, "LAK": 0.78, "HSE06": 0.8}}, {"nucleus": "¹⁷O of atom 110", "is": "the most changed O within 4 Å", "neighbours_(and_how_many_O_each_metal_has)": "Zn at 1.83 Å (3 O), Ga at 1.93 Å (5 O), In at 2.07 Å (5 O)", "from_the_defect_Å": 2.55, "in_the_perfect_film": "Ga at 1.86 Å (5 O), Zn at 1.90 Å (3 O), In at 2.16 Å (5 O)", "moved_from_there_Å": 1.2, "in_the_perfect_film_in_r²SCAN": {"C_Q_MHz": 2.76, "η": 0.79}, "C_Q_MHz": {"r²SCAN": 3.9, "LAK": 3.61, "HSE06": 4.06}, "η": {"r²SCAN": 0.26, "LAK": 0.3, "HSE06": 0.23}}, {"nucleus": "⁶⁷Zn of atom 53", "is": "the nearest metal to an H on metal", "neighbours": "O at 1.97, 2.02, 2.12 and 2.17 Å; H at 1.71 Å; nearest metal Ga at 2.74 Å", "from_the_defect_Å": 1.71, "in_the_perfect_film": "O at 1.95, 2.01, 2.06 and 2.12 Å; nearest metal Ga at 2.95 Å", "moved_from_there_Å": 0.19, "in_the_perfect_film_in_r²SCAN": {"C_Q_MHz": 34.0, "η": 0.46}, "C_Q_MHz": {"r²SCAN": -11.0, "LAK": -11.0, "HSE06": -11.1}, "η": {"r²SCAN": 0.55, "LAK": 0.53, "HSE06": 0.54}}], "other_atoms_within_4_Å": {"columns": "the atom (and its neighbours), its distance from the defect in Å, C_Q in MHz in the perfect film in r²SCAN, the same here in r²SCAN, LAK and HSE06, and η here in r²SCAN", "rows": ["Ga 41 (5 O and 1 H, was 5 O) 1.76 -17.4 -11.3 -11.2 -11.7 0.87", "O 90 (In2Ga) 2.60 5.52 5.70 5.24 5.93 0.34", "O 122 (InGaZn2) 2.62 2.65 2.74 2.58 2.89 0.36", "In 13 (6 O) 2.62 -220 -196 -195 -204 0.21", "O 78 (InGa2Zn) 2.63 -2.77 3.10 3.04 3.24 0.96", "O 104 (Ga3) 2.67 5.06 5.08 4.81 5.22 0.15", "O 89 (In2Ga) 2.73 1.93 3.29 3.01 3.50 0.49", "O 105 (InGaZn2) 2.82 -2.64 -2.54 -2.34 -2.67 0.95", "O 88 (In2Zn, was In2Zn2) 3.04 2.82 3.61 3.40 3.79 0.58", "O 99 (GaZn3) 3.08 -2.59 -2.65 -2.51 -2.76 0.23", "Ga 47 (4 O) 3.20 13.7 7.6 7.5 7.8 0.96", "Zn 54 (3 O) 3.22 -44.7 -50.4 -50.3 -53.3 0.69", "In 7 (5 O) 3.37 -154 139 137 145 0.42", "In 9 (5 O) 3.40 -294 -294 -292 -311 0.56", "Ga 46 (6 O) 3.53 -6.5 7.0 7.1 7.3 0.97", "In 6 (4 O) 3.66 -126 118 115 124 0.50", "O 154 (In2Zn) 3.77 3.05 4.16 3.78 4.40 0.52", "O 131 (GaZn3) 3.78 0.74 -0.80 -0.78 -0.78 0.46", "Zn 67 (4 O, was 5 O) 3.80 -17.6 -19.1 -19.5 -19.9 0.40"]}, "run_times": ["r²SCAN ground state, with core levels and field gradients, in VASP, 2 runs (168 to 169 atoms): 530 to 968 s each on 16 vCPUs (Intel Xeon).", "LAK ground state, with core levels and field gradients, in VASP (169 atoms): 758 s on 16 vCPUs (AMD EPYC).", "HSE06 ground state, with core levels and field gradients, in VASP (169 atoms): 3,010 s on 16 vCPUs (Intel Xeon)."]}